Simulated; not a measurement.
{"formula": "AgSb2F12", "space_group": "P-1", "property": "shifts of the vibrations at Γ with pressure", "method": {"name": "harmonic modes at Γ, from force constants by displacements in r²SCAN+rVV10, in cells with 2% less and more volume, with the shape and atoms relaxed, in the same magnetic order", "program": "The DFT code, with our own scripts for the modes and their slopes", "known_error": "We haven't tested a magnet's slopes against measurement, but in 14 insulators without moments, half of 62 measured slopes, all under 10 cm⁻¹ per GPa, were met within 0.4."}, "notes": ["A Grüneisen parameter is −d ln ν/d ln V, and a slope is that times the frequency over the bulk modulus, both at zero pressure and 0 K.", "In our tests, two codes' Grüneisen parameters differed by up to 0.15 for lines above 170 cm⁻¹, and mostly by up to 0.4 for those from 90 to 150, and none under 90 was compared. For a line near 90 cm⁻¹ that pressure softens fast, they were −5.9 and −4.4.", "Polar modes are taken at their transverse frequencies.", "The cell's angles change too, so the axes' changes needn't add up to the volume's.", "The values leave out spin–orbit coupling.", "The remaining notes are on the crystal's structure and ground state.", "Without a U, the gap in r²SCAN+rVV10 of a compound with moments on an open d shell can be several times too narrow.", "r²SCAN+rVV10 can choose the wrong magnetic order, or give one to a crystal that really has none."], "caution": "The crystal's structure or ground state is in some doubt; see the notes after the results.", "values": {"highest_mode_slope_cm-1_per_GPa": 3.5, "highest_mode_gruneisen_parameter": 0.12, "least_gruneisen_parameter_of_modes_from_50_cm-1": 0.04, "modes": [{"frequency_cm-1": 61, "symmetry": "Ag", "allowed_in": "Raman", "gruneisen_parameter": 1.6, "slope_cm-1_per_GPa": 4.2, "kinetic_energy_and_motion": "F 55%, Sb 45%; shifts SbF₆ groups"}, {"frequency_cm-1": 71, "symmetry": "Ag", "allowed_in": "Raman", "gruneisen_parameter": 2.4, "slope_cm-1_per_GPa": 7.4, "kinetic_energy_and_motion": "Sb 52%, F 48%; shifts SbF₆ groups"}, {"frequency_cm-1": 72, "symmetry": "Au", "allowed_in": "infrared", "gruneisen_parameter": 2.4, "slope_cm-1_per_GPa": 7.4, "kinetic_energy_and_motion": "F 74%, Ag 24%; turns SbF₆ groups"}, {"frequency_cm-1": 86, "symmetry": "Ag", "allowed_in": "Raman", "gruneisen_parameter": 2.9, "slope_cm-1_per_GPa": 10.7, "kinetic_energy_and_motion": "F 53%, Sb 47%; shifts SbF₆ groups"}, {"frequency_cm-1": 90, "symmetry": "Au", "allowed_in": "infrared", "gruneisen_parameter": 1.5, "slope_cm-1_per_GPa": 5.7, "kinetic_energy_and_motion": "F 74%, Ag 23%; turns SbF₆ groups"}, {"frequency_cm-1": 102, "symmetry": "Ag", "allowed_in": "Raman", "gruneisen_parameter": 2.0, "slope_cm-1_per_GPa": 8.7, "kinetic_energy_and_motion": "F 96%; turns SbF₆ groups"}, {"frequency_cm-1": 104, "symmetry": "Au", "allowed_in": "infrared", "gruneisen_parameter": 2.2, "slope_cm-1_per_GPa": 9.8, "kinetic_energy_and_motion": "F 83%, Ag 15%; turns SbF₆ groups"}, {"frequency_cm-1": 116, "symmetry": "Ag", "allowed_in": "Raman", "gruneisen_parameter": 1.5, "slope_cm-1_per_GPa": 7.4, "kinetic_energy_and_motion": "F 96%; turns SbF₆ groups"}, {"frequency_cm-1": 120, "symmetry": "Au", "allowed_in": "infrared", "gruneisen_parameter": 1.1, "slope_cm-1_per_GPa": 5.8, "kinetic_energy_and_motion": "Ag 56%, F 38%"}, {"frequency_cm-1": 152, "symmetry": "Au", "allowed_in": "infrared", "gruneisen_parameter": 0.6, "slope_cm-1_per_GPa": 4.0, "kinetic_energy_and_motion": "F 74%, Ag 23%; bends SbF₆ groups"}, {"frequency_cm-1": 155, "symmetry": "Ag", "allowed_in": "Raman", "gruneisen_parameter": 2.0, "slope_cm-1_per_GPa": 13.2, "kinetic_energy_and_motion": "F 92%; turns SbF₆ groups"}, {"frequency_cm-1": 160, "symmetry": "Au", "allowed_in": "infrared", "gruneisen_parameter": 0.4, "slope_cm-1_per_GPa": 3.0, "kinetic_energy_and_motion": "F 75%, Ag 22%; bends SbF₆ groups"}, {"frequency_cm-1": 178, "symmetry": "Ag", "allowed_in": "Raman", "gruneisen_parameter": 0.64, "slope_cm-1_per_GPa": 4.9, "kinetic_energy_and_motion": "F 98%; bends SbF₆ groups"}, {"frequency_cm-1": 179, "symmetry": "Au", "allowed_in": "infrared", "gruneisen_parameter": 0.52, "slope_cm-1_per_GPa": 4.0, "kinetic_energy_and_motion": "F 84%; bends SbF₆ groups"}, {"frequency_cm-1": 189, "symmetry": "Ag", "allowed_in": "Raman", "gruneisen_parameter": 0.27, "slope_cm-1_per_GPa": 2.2, "kinetic_energy_and_motion": "F 99%; bends SbF₆ groups"}, {"frequency_cm-1": 200, "symmetry": "Au", "allowed_in": "infrared", "gruneisen_parameter": 0.22, "slope_cm-1_per_GPa": 1.9, "kinetic_energy_and_motion": "F 69%, Sb 17%; bends SbF₆ groups"}, {"frequency_cm-1": 204, "symmetry": "Ag", "allowed_in": "Raman", "gruneisen_parameter": 0.61, "slope_cm-1_per_GPa": 5.3, "kinetic_energy_and_motion": "F 90%; bends SbF₆ groups"}, {"frequency_cm-1": 229, "symmetry": "Au", "allowed_in": "infrared", "gruneisen_parameter": 0.49, "slope_cm-1_per_GPa": 4.8, "kinetic_energy_and_motion": "F 89%; bends SbF₆ groups"}, {"frequency_cm-1": 240, "symmetry": "Au", "allowed_in": "infrared", "gruneisen_parameter": 0.05, "slope_cm-1_per_GPa": 0.5, "kinetic_energy_and_motion": "F 70%, Sb 25%; bends SbF₆ groups"}, {"frequency_cm-1": 242, "symmetry": "Ag", "allowed_in": "Raman", "gruneisen_parameter": 0.14, "slope_cm-1_per_GPa": 1.4, "kinetic_energy_and_motion": "F 73%, Sb 27%; bends SbF₆ groups"}, {"frequency_cm-1": 248, "symmetry": "Au", "allowed_in": "infrared", "gruneisen_parameter": 0.06, "slope_cm-1_per_GPa": 0.6, "kinetic_energy_and_motion": "F 60%, Sb 34%; bends SbF₆ groups"}, {"frequency_cm-1": 256, "symmetry": "Au", "allowed_in": "infrared", "gruneisen_parameter": 0.36, "slope_cm-1_per_GPa": 4.0, "kinetic_energy_and_motion": "F 86%; bends SbF₆ groups"}, {"frequency_cm-1": 267, "symmetry": "Ag", "allowed_in": "Raman", "gruneisen_parameter": 0.44, "slope_cm-1_per_GPa": 5.0, "kinetic_energy_and_motion": "F 87%; bends SbF₆ groups"}, {"frequency_cm-1": 271, "symmetry": "Au", "allowed_in": "infrared", "gruneisen_parameter": 0.58, "slope_cm-1_per_GPa": 6.7, "kinetic_energy_and_motion": "F 98%; bends SbF₆ groups"}, {"frequency_cm-1": 273, "symmetry": "Ag", "allowed_in": "Raman", "gruneisen_parameter": 0.33, "slope_cm-1_per_GPa": 3.8, "kinetic_energy_and_motion": "F 94%; bends SbF₆ groups"}, {"frequency_cm-1": 286, "symmetry": "Ag", "allowed_in": "Raman", "gruneisen_parameter": 0.59, "slope_cm-1_per_GPa": 7.2, "kinetic_energy_and_motion": "F 98%; bends SbF₆ groups"}, {"frequency_cm-1": 318, "symmetry": "Ag", "allowed_in": "Raman", "gruneisen_parameter": 0.39, "slope_cm-1_per_GPa": 5.4, "kinetic_energy_and_motion": "F 92%; bends SbF₆ groups"}, {"frequency_cm-1": 340, "symmetry": "Ag", "allowed_in": "Raman", "gruneisen_parameter": 0.52, "slope_cm-1_per_GPa": 7.5, "kinetic_energy_and_motion": "F 89%; bends SbF₆ groups"}, {"frequency_cm-1": 347, "symmetry": "Au", "allowed_in": "infrared", "gruneisen_parameter": 0.33, "slope_cm-1_per_GPa": 5.0, "kinetic_energy_and_motion": "F 79%; bends SbF₆ groups"}, {"frequency_cm-1": 363, "symmetry": "Au", "allowed_in": "infrared", "gruneisen_parameter": 0.71, "slope_cm-1_per_GPa": 11.0, "kinetic_energy_and_motion": "F 84%; bends SbF₆ groups"}, {"frequency_cm-1": 422, "symmetry": "Ag", "allowed_in": "Raman", "gruneisen_parameter": 0.26, "slope_cm-1_per_GPa": 4.7, "kinetic_energy_and_motion": "F 98%; stretches Sb–F antisymmetrically"}, {"frequency_cm-1": 472, "symmetry": "Au", "allowed_in": "infrared", "gruneisen_parameter": 0.33, "slope_cm-1_per_GPa": 6.8, "kinetic_energy_and_motion": "F 97%; stretches Sb–F antisymmetrically"}, {"frequency_cm-1": 524, "symmetry": "Ag", "allowed_in": "Raman", "gruneisen_parameter": 0.27, "slope_cm-1_per_GPa": 6.0, "kinetic_energy_and_motion": "F 97%; stretches Sb–F antisymmetrically"}, {"frequency_cm-1": 525, "symmetry": "Au", "allowed_in": "infrared", "gruneisen_parameter": 0.29, "slope_cm-1_per_GPa": 6.6, "kinetic_energy_and_motion": "F 96%; stretches Sb–F antisymmetrically"}, {"frequency_cm-1": 610, "symmetry": "Au", "allowed_in": "infrared", "gruneisen_parameter": 0.21, "slope_cm-1_per_GPa": 5.4, "kinetic_energy_and_motion": "F 94%; stretches Sb–F"}, {"frequency_cm-1": 627, "symmetry": "Ag", "allowed_in": "Raman", "gruneisen_parameter": 0.21, "slope_cm-1_per_GPa": 5.6, "kinetic_energy_and_motion": "F 96%; stretches Sb–F"}, {"frequency_cm-1": 668, "symmetry": "Au", "allowed_in": "infrared", "gruneisen_parameter": 0.04, "slope_cm-1_per_GPa": 1.1, "kinetic_energy_and_motion": "F 86%; stretches Sb–F"}, {"frequency_cm-1": 669, "symmetry": "Ag", "allowed_in": "Raman", "gruneisen_parameter": 0.06, "slope_cm-1_per_GPa": 1.7, "kinetic_energy_and_motion": "F 81%, Sb 19%; stretches Sb–F antisymmetrically"}, {"frequency_cm-1": 674, "symmetry": "Ag", "allowed_in": "Raman", "gruneisen_parameter": 0.06, "slope_cm-1_per_GPa": 1.7, "kinetic_energy_and_motion": "F 85%, Sb 15%; stretches Sb–F antisymmetrically"}, {"frequency_cm-1": 674, "symmetry": "Au", "allowed_in": "infrared", "gruneisen_parameter": 0.09, "slope_cm-1_per_GPa": 2.6, "kinetic_energy_and_motion": "F 84%, Sb 16%; stretches Sb–F antisymmetrically"}, {"frequency_cm-1": 690, "symmetry": "Au", "allowed_in": "infrared", "gruneisen_parameter": 0.14, "slope_cm-1_per_GPa": 4.3, "kinetic_energy_and_motion": "F 86%; stretches Sb–F antisymmetrically"}, {"frequency_cm-1": 700, "symmetry": "Ag", "allowed_in": "Raman", "gruneisen_parameter": 0.12, "slope_cm-1_per_GPa": 3.5, "kinetic_energy_and_motion": "F 84%, Sb 16%; stretches Sb–F antisymmetrically"}], "bulk_modulus_GPa": 23, "percent_change_of_axes_for_1_percent_of_volume": {"a": 0.51, "b": 0.35, "c": 0.28}}, "structure": {"cell": {"a": 5.01, "b": 5.343, "c": 8.515, "alpha": 76.81, "beta": 89.74, "gamma": 68.05}, "sites": [["Ag", "1a", 0, 0, 0], ["Sb", "2i", 0.2392, 0.5262, 0.7273], ["F", "2i", 0.1507, 0.2515, 0.2742], ["F", "2i", 0.1736, 0.2762, 0.6274], ["F", "2i", 0.1991, 0.2896, 0.9352], ["F", "2i", 0.3068, 0.7428, 0.8704], ["F", "2i", 0.3091, 0.7527, 0.546], ["F", "2i", 0.3623, 0.6954, 0.2214]], "relaxed_in": "r²SCAN+rVV10", "starting_structure": "a measured one from the Crystallography Open Database"}, "ground_state": {"method": "r²SCAN+rVV10", "program": "dft", "energy_above_hull_meV_per_atom": 0, "magnetic_order": "antiferromagnetic", "kind_of_order_is_decided_in_this_method": false}, "notes_on_the_results": {"notes": ["A separate calculation of its harmonic spectrum, by frozen waves, found no imaginary mode at its own wavevectors.", "The remaining notes are on the crystal's structure and ground state.", "Its volume ends 7% smaller than in the measured structure from which it began. The calculation leaves out thermal and zero-point expansion.", "The magnetic order is undecided, since the lowest states are too close to rank with confidence.", "The gap depends on the order: in r²SCAN+rVV10 and on the same k-points, another state, with a net moment of 1.0 μB per formula unit, has a gap that is 0.10 eV narrower."]}, "run_times": {"this_property": ["r²SCAN+rVV10 relaxation in a fixed cell, 11 runs (30 atoms, 112 k-points, spin-polarised): from 40 s (2 steps) to 1.8 min (7 steps) on 16 vCPUs, summing to 13 min.", "r²SCAN+rVV10 finite-difference Γ-point phonons with their ground state, 3 runs (30 atoms, 60 k-points, spin-polarised): 12 to 28 min each on 16 vCPUs, summing to 58 min.", "Together these used 19 vCPU-hours."]}}